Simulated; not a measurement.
{"formula": "Li4Ag4Al", "space_group": "I4/mmm", "property": "orbital make-up of the electronic states", "method": {"name": "r²SCAN, with Löwdin's projections of the states", "program": "our DFT code", "known_error": "In our tests on 61 crystals, our DFT code and VASP agreed within 0.05 eV on a centre and 1 point on a share nine times in ten, but another choice of orbitals often changes a share by 10 to 60% of itself, and typically moves a centre by 0.1 eV, or by 0.3 for an early metal's d and 0.7 for a metal's p."}, "notes": ["Our DFT code projects the states on free atoms' orbitals, made orthogonal by Löwdin's method, and our own script averages over energy, so counts and shares are approximate.", "A shell's centre is the mean energy of the middle 80% of its filled states, over all its element's atoms, and its marks are the means around their 10% and 90% points. Its count includes its share of the bonds, so a formally empty shell has one too.", "Energies are from the Fermi level, and states are counted down to −12 eV, or −17 for Al 3p. A shell may have gaps between its marks, so its centre is a mean and needn't be a level. Weight in a distant band can pull a mark far out, and the centre too.", "Densities of states are of both spins, and are converged to about 5%, except beside narrow peaks and in dips. Those at the Fermi level are averaged over about 0.1 eV, so beside a steep edge they take in its tail."], "caution": "Some of these results are doubtful; see the notes after them.", "structure": {"cell": {"a": 8.251, "c": 4.198}, "sites": [["Li", "8h", 0.3332, 0.3332, 0], ["Ag", "8i", 0.3263, 0, 0], ["Al", "2a", 0, 0, 0]], "relaxed_in": "r²SCAN", "starting_structure": "a calculated one from the Alexandria database"}, "values": {"filled_shells": {"Ag 4d": {"electrons_per_atom": 9.9, "centre_eV": -5.08, "lower_mark_eV": -6.0, "upper_mark_eV": -4.2}, "Al 3p": {"electrons_per_atom": 3.0, "centre_eV": -2.2, "lower_mark_eV": -5.2, "upper_mark_eV": -0.5}}, "states_at_the_fermi_level_per_eV_per_atom": 0.32, "mean_states_per_eV_per_atom_in_ranges_from_the_fermi_level": {"−1.5 to 0 eV": 0.25, "−0.3 to 0 eV": 0.29, "0 to 0.3 eV": 0.29, "0 to 1.5 eV": 0.28}, "shares_at_the_fermi_level_percent": {"Al 3p": 24, "Ag 4d": 6, "the rest": 71}, "states_at_the_fermi_level_per_eV_per_atom_of_its_element": {"Ag 4d": 0.041, "Al 3p": 0.67}}, "ground_state": {"method": "r²SCAN", "program": "our DFT code", "energy_above_hull_meV_per_atom": 28, "magnetic_order": "none"}, "notes_on_the_results": {"notes": ["Within 1.5 eV of the Fermi level the density of states, per eV and atom and averaged over about 0.1 eV, is highest (0.32) at the Fermi level. Within 1.5 eV of the Fermi level it is lowest (0.23) at −0.75 eV.", "The rest of the states lies in shells that aren't named, such as most elements' outer s, or in no orbital, as between the atoms. At the Fermi level it is so large that the named shells are a poor description. Most metals' empty p shells aren't projected on, so their neighbours' counts and shares take in part of that weight."]}, "run_times": {"this_property": ["Our DFT code, r²SCAN single point with density of states (9 atoms, 10×10×10 k-mesh, 18×18×18 k-mesh for the density of states): 27 s on 16 vCPUs (Intel Xeon)."]}}